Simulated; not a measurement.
{"formula": "Sr2InIrO6", "space_group": "C2/m", "property": "refractive index and optical absorption", "method": {"name": "r²SCAN by independent particles, moved to HSE06's gap, without excitons, local fields, phonons or spin–orbit coupling", "program": "dft", "known_error": "We have no test on magnets, and in our tests on 54 other crystals with direct gaps over 1.2 eV, it missed the refractive index measured below the gap by 3% on average."}, "notes": ["Spin–orbit coupling, which is left out, may change the gap and this spectrum.", "The onsets share the error of HSE06's gap. In our one test on a magnet of a 4d or 5d metal HSE06's gap was about 2 eV wider than the measured one, and in 44 magnetic insulators of 3d metals it missed by 0.7 eV on average.", "The remaining notes are on the crystal's structure and ground state.", "The magnetic orders were compared without spin–orbit coupling, which is strong on Ir, and can change which is lowest.", "r²SCAN can choose the wrong magnetic order, or give one to a crystal that really has none."], "caution": "Some of these results are doubtful; see the notes after them.", "structure": {"cell": {"a": 9.835, "b": 5.653, "c": 5.772, "beta": 125.06}, "sites": [["Sr", "4i", 0.2481, 0, 0.7414], ["In", "2a", 0, 0, 0], ["Ir", "2d", 0, 0.5, 0.5], ["O", "4i", 0.2595, 0, 0.1804], ["O", "8j", 0.044, 0.2583, 0.3083]], "relaxed_in": "r²SCAN", "starting_structure": "a calculated one, made by putting other elements into a structure from the Materials Project or the Crystallography Open Database and relaxing it with the learned potential PET-OMat"}, "values": {"refractive_index_at_long_wavelengths": 2.48, "electronic_permittivity": 6.13, "refractive_index_at_589_nm": 2.15, "refractive_index_at_589_nm_by_polarisation": {"at 41° from c": 1.8, "at 30° from a": 2.2, "at 30° from b": 2.42}, "birefringence_at_long_wavelengths": 0.188, "birefringence_at_589_nm": 0.619, "abbe_number": null, "onset_of_direct_absorption_at_1_per_μm_eV": 1.42, "onset_above_band_gap_eV": 0.03, "onset_of_direct_absorption_at_10_per_μm_eV": 1.57, "direct_absorption_at_589_nm_per_μm": 7.6, "efficiency_of_an_ideal_solar_cell_0.5_μm_thick_by_direct_absorption_percent": 30.4}, "ground_state": {"method": "r²SCAN", "program": "dft", "energy_above_hull_meV_per_atom": 11, "magnetic_order": "antiferromagnetic"}, "notes_on_the_results": {"notes": ["Every transition is moved up by 1.19 eV, which makes the least direct gap 1.42 eV, as in HSE06. The band gap in HSE06 is 1.39 eV, and without phonons nothing is absorbed between the two.", "The transition across r²SCAN's least direct gap is forbidden or nearly so: its Kane energy 2|p|²/m is under 0.01 eV. No transition at that point up to 3.0 eV higher has a mean Kane energy of 1 eV.", "The polarisations' onsets lie close together: their spread, from where one reaches 1 per μm to where all do, is 0.06 eV.", "Up to 8 eV, the mean ε₂, smoothed, has peaks of 5.4 at 1.7 eV, 4.3 at 2.5 eV and 5.0 at 3.9 eV.", "Light of 589 nm lies above the direct gap, so the index there is the real part of a complex one, which we haven't tested and which can change fast with the wavelength. The mean index rises by 0.7331 from 656 to 486 nm, for an Abbe number of 1.6, which doesn't count, since the crystal absorbs at or near those wavelengths.", "Sunlight (AM1.5G) offers 33.5 mA/cm² above the band gap of 1.39 eV, of which a film 500 nm thick on a mirror, with no reflection at its front, absorbs 30.4. With only the radiative loss of a perfect absorber with that gap, a film's efficiency would be 30.4%. That is as uncertain as the absorption near the edge.", "The shift exceeds the gap that it corrects, so the strength of the absorption near the edge is uncertain. Where that absorption is strong, the index is uncertain too, even at long wavelengths. In a magnet one shift for all transitions is crude, and those within an ion's own shell, which colour many such crystals, are missing. Its magnetic order, with its orbitals, has less symmetry than the given structure, and so adds to any difference between polarisations. Domains, or warmth, would average that part out. If p, d or f levels of Ir form a band edge, spin–orbit coupling mixes them, which can brighten a weak or forbidden transition, though not one that parity forbids.", "HSE06 can hold up moments and open a false gap in a compound of a 4d or 5d metal that is really a metal, as many ruthenates and molybdates are.", "The remaining notes are on the crystal's structure and ground state.", "In its magnetic order, a distortion strains the crystal by up to 0.6% and shifts atoms by up to 0.04 Å, which is averaged out in the structure that is given.", "The ground state's band edges weren't searched for again with spin–orbit coupling, so its gap with that may be too wide.", "Without a U, the gap in r²SCAN of a compound with moments on an open d shell can be several times too narrow.", "By the formula's charges, its Ir has four 5d electrons, and in an octahedron spin–orbit coupling usually leaves such an ion with no moment (J = 0). So the real crystal may well have no moments on Ir, and no order of them. In our tests K₂OsBr₆ and Ba₂YIrO₆ kept their moments even with the coupling, though both are really non-magnetic (Warzanowski et al., doi:10.1103/PhysRevB.108.125120, 2023; and Hammerath et al., arXiv:1707.06027, 2017)."]}, "run_times": {"this_property": ["HSE06 single point with band energies (40 atoms, 16 k-points, bands at 5 k-points, spin-polarised): 1.9 min on 32 vCPUs (AMD EPYC).", "r²SCAN single point with independent-particle optics, 2 runs (40 atoms, 96 k-points, spin-polarised): 3.4 min (1 k-point for the optics, 106 empty bands) and 92 min (175 empty bands) on 16 vCPUs (AMD EPYC).", "Together these used 26 vCPU-hours."]}}